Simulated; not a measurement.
{"material": "amorphous B₅₂Si₄₈ oxide", "family": "silicate glasses and oxynitrides", "design": {"base": "B", "second": "Si", "second_percent": 48, "third": null, "third_percent": 0, "fourth": null, "fourth_percent": 0, "nitrogen": 0}, "nominal_atomic_percent": {"B": 18.98, "O": 63.5, "Si": 17.52}, "method": "The learned potential PET-MAD-S 1.6 cooled 6 melts of about 100 atoms (starting temperature 3700 to 4500 K) at 100 to 120 K/ps, with its pressure corrected to DFT's, to 45% of their starting temperature, and then to 300 K in a few ps. r²SCAN+rVV10 then relaxed each glass's atoms and volume at 0 K. Springs kept the hot anions from pairing. So fast a quench leaves more disorder than a real glass has, and the composition may really crystallise or unmix. VASP then calculated the cells in r²SCAN+rVV10 at one k-point, without spin. A cell counts as relaxed if no force is over 0.15 eV/Å. A learned potential proposes how the ions follow a strain or a field, and directions in which it slides are pinned. That can leave one cell's modulus a fifth too high. The moduli are Voigt's averages, an upper bound. Neighbours are counted within 1.32 times the cation's usual distance to its three nearest anions, and their means are over the cations. The mean bond length averages each kind of bond's median. The formation energy is from the elements' crystals and molecules, whose runs had their own cutoff and k-meshes, with no correction. The electrons' responses are plain r²SCAN's. The spectrum is of independent electrons on a finer mesh, with the empty bands raised by HSE06's shift. Tauc's line is fitted where α is 30,000 to 200,000 per cm, and no gap is given where it ends well below the cells' lowest transitions. The index is at 633 nm, from ε∞ in a finite field, with that spectrum's dispersion.", "check_against_measurements": {"summary": "Against measurements on dense films and bulk glasses of oxides and oxynitrides, this method's mean error, and its root-mean-square error in a change, were: density 1% low and 5% (45 cases); Young's modulus 18% low and 21% (29 cases); index 1% high and 3% (34 cases); dielectric constant κ 3% low and 37% (76 cases); Tauc gap 13% low and 23% (31 cases, and 1 with no value). Over amorphous materials of all sorts, they were 1% high and 2% for 50 bond lengths, and 1% high and 13% for 53 coordination numbers. No formation energy or thermal conductivity was compared.", "properties": {"density": {"bar": "met", "least_change_taken_as_resolved": "12%"}, "Young's modulus": {"bar": "missed, with an error in a change of 21% (23% among films), against a bar of 11% and 64% for predicting no change", "least_change_taken_as_resolved": "26%"}, "refractive index": {"bar": "missed, with an error in a change of 4.1% among films, against a bar of 3.5% and 19% for predicting no change", "least_change_taken_as_resolved": "7%"}, "dielectric constant κ": {"bar": "missed, with an error in a change of 37% (45% among films), against a bar of 15% and 90% for predicting no change", "least_change_taken_as_resolved": "57%"}, "Tauc gap": {"bar": "missed, with an error in a change of 23%, against a bar of 9% and 39% for predicting no change", "least_change_taken_as_resolved": "26%"}, "mean bond length": {"bar": "missed, with an error in a change of 2.7% among films, against a bar of 2% and 22% for predicting no change", "least_change_taken_as_resolved": "4%"}, "mean coordination number": {"bar": "missed, with an error in a change of 13% (15% among films), against a bar of 10% and 69% for predicting no change", "least_change_taken_as_resolved": "17%"}}}, "density_g_per_cm3": {"mean": 2.117, "standard_error": 0.033, "cells": 6}, "youngs_modulus_gpa": {"mean": 42.922, "standard_error": 2.784, "cells": 6}, "refractive_index": {"mean": 1.477, "standard_error": 0.01, "cells": 4}, "static_dielectric_constant": {"mean": 3.669, "standard_error": 0.081, "cells": 4}, "tauc_gap_ev": {"mean": 8.072, "standard_error": 0.097, "cells": 4}, "mean_coordination": {"mean": 3.475, "standard_error": 0.008, "cells": 6}, "mean_bond_length_angstrom": {"mean": 1.506, "standard_error": 0.001, "cells": 6}, "formation_energy_ev_per_atom": {"mean": -2.749, "standard_error": 0.008, "cells": 6}, "reuss_lower_bound_on_youngs_modulus_gpa": 35.55, "neighbours": {"B": {"O": {"number": 2.991, "median_distance_angstrom": 1.367}}, "O": {"B": {"number": 0.895, "median_distance_angstrom": 1.367}, "Si": {"number": 1.102, "median_distance_angstrom": 1.62}}, "Si": {"O": {"number": 4.0, "median_distance_angstrom": 1.62}}}, "spectrum": {"note": "Near and below the gap it includes the defect states that so fast a quench leaves.", "photon_energy_ev": [7.1, 7.6, 8.1, 8.6, 9.1, 9.6, 10.1, 10.6, 11.1], "epsilon_2": [0.002, 0.011, 0.039, 0.137, 0.453, 0.984, 1.492, 1.775, 1.813]}, "notes_on_the_results": {"remarks": ["HSE06's highest filled and lowest empty levels at Γ, which may be a defect's, lie 7.47, 7.54, 7.45, 6.08 eV apart in the cells. It puts the six levels on each side of the gap 1.14 eV further apart, on average, than r²SCAN does.", "Tauc's line is fitted to the cells' mean r²SCAN spectrum of independent electrons, raised by that much, where α is 30,000 to 200,000 cm⁻¹. α first reaches 10,000 cm⁻¹ at 8.15 eV and 100,000 cm⁻¹ at 9.05 eV.", "The cells' own indices are 1.493, 1.468, 1.452, 1.495, and those cells' mean density is 2.112 g/cm³."]}, "run_times": ["melt and quench on the learned potential PET-MAD-S 1.6, 6 runs (96 to 104 atoms): 3,014 to 6,203 s each on 4 vCPUs (AMD EPYC, Intel Xeon).", "r²SCAN+rVV10 relaxation in VASP, 6 runs (96 to 104 atoms): 310 to 1,153 s each on 16 vCPUs (AMD EPYC, Intel Xeon).", "r²SCAN response to a field in VASP, 4 runs (96 to 104 atoms): 764 to 1,649 s each on 16 vCPUs (AMD EPYC, Intel Xeon).", "r²SCAN+rVV10 force constants in VASP, 4 runs (96 to 104 atoms): 373 to 848 s each on 16 vCPUs (AMD EPYC, Intel Xeon).", "r²SCAN+rVV10 elastic constants in VASP, 6 runs (96 to 104 atoms): 636 to 1,137 s each on 16 vCPUs (AMD EPYC, Intel Xeon).", "HSE06 levels in VASP, 4 runs (96 to 104 atoms): 110 to 167 s each on 16 vCPUs (AMD EPYC, Intel Xeon).", "r²SCAN optical spectrum in VASP, 4 runs (96 to 104 atoms): 297 to 465 s each on 16 vCPUs (AMD EPYC, Intel Xeon).", "r²SCAN response to a field in VASP (again, by damped steps, as the Born charges had missed their sum rule), 3 runs (96 to 104 atoms): 1,152 to 2,399 s each on 16 vCPUs (Intel Xeon)."]}